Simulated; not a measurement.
{"fragment": "Ti(NH)Br", "formula": "TiHNBr", "face": "TiN(100)", "about": "Part of a network of reactions for the thermal atomic layer deposition of TiN on itself. The slab was cut from the crystal at rev-vdW-DF2's lattice (a = 4.230 Å), and is 6.4 Å thick, with its lowest 50% of atoms held and N and Ti outermost. In rev-vdW-DF2 it had the lowest surface energy of 6 endings with the film's own formula, of 6 low-index faces that aren't polar, each in its smallest cell. In rev-vdW-DF2's tests of this slab with Cl, CO and an adatom, a finer k-mesh than the energies' moved an energy of adsorption by up to 0.03 eV (1.4%), a wider cell (where the site was the same) by 0.010 eV (0.5%), and more held layers by 0.12 eV (6.2%), where the percentages are of those energies' mean size. Its low work function can bring the program's warning of density in the vacuum, but 7.5 Å more vacuum moved the energies of NH₃, NH₂ and Br by under 0.001 eV (0.1% of their binding). Vibrations are taken on a rigid slab, so by the reduced mass the stretch of a bond to one of its N, other than H's, can be a quarter or more too low.", "method": "Plane-wave PAW DFT. rev-vdW-DF2 made the structures and vibrations, from starts that learned potentials proposed, and r²SCAN+rVV10, optB88-vdW and RPBE are single points on those structures. optB88-vdW is close kin to rev-vdW-DF2, so their agreement shows little, and RPBE has no dispersion, so it binds large fragments too weakly. A star marks what is adsorbed. Each fragment is alone in its cell on a clean face, where a film that grows is crowded and rough. Energies are electronic, with no zero-point energy unless they say so. The slab is Ti48N48, with its lowest 48 atoms held, in a cell of 1.07 nm² by 22.5 Å, with a dipole correction. Its k-mesh is 2×2 shifted for structures and 3×3 for energies, which are extrapolated from a Gaussian smearing of 0.2 eV. Each energy had a search for lower electronic states. rev-vdW-DF2's also tested for a magnet, and the other methods have spin only where it found one. Free molecules and solids were relaxed in rev-vdW-DF2 too, in cells and meshes of their own, and each method has one cutoff for them and the slab. Atoms count as bonded within 1.22 times the sum of their covalent radii plus 0.1 Å, and hollows of different stacking aren't told apart. Wavenumbers are with the slab held still, so by the reduced mass the stretch of a bond to one of its atoms is too low, by up to about half where that atom is much the lighter.", "search": "The learned potential PET-MAD relaxed 112 starts, which were made by docking it at random sites. It then tried 64 changes to the lowest. Another learned potential relaxed 144 more starts. DFT relaxed 2 of the proposed structures.", "known_errors": ["Against 9 binding energies of H, O and small molecules on Ru, Rh and Ir, derived from measurements, the mean absolute error was 0.33 eV (29% of the mean size) in rev-vdW-DF2, 0.49 (43%) in r²SCAN+rVV10, 0.33 (29%) in optB88-vdW and 0.29 (25%) in RPBE. In rev-vdW-DF2, all of them were too strong. RPBE's error is mostly that of NH₃ and two alkanes, which it binds too weakly or not at all. In rev-vdW-DF2, 7 differences between them of over 0.2 eV (0.61 on average) were 25% off, and 100% had the right sign. So rev-vdW-DF2 missed our pass mark (0.2 eV and 25%, with differences under 50% off and 85% right in sign). Trends between faces are barely tested. No measured case had a halogen, a precursor or a large ligand, or was on Mo or a compound.", "In all 26 whole reactions that were checked against tabulated enthalpies (of metal halides, carbonyls and RuO₄), all four methods put the way from the gaseous precursor to the film too far uphill, by a mean 1.6 to 1.9 eV a molecule (47% to 57% of the mean size). Their spread doesn't show this error, and how it's shared among the steps is unknown.", "A random 75 early fragments were searched again, about three times as hard and from another seed. In rev-vdW-DF2 that found a state over 0.1 eV lower (3% of a mean formation energy) in 6 of them, by at most 0.8 eV. The larger ones among them had had about 50 to 65 starts on PET-MAD, where later ones have 112."], "formation_energy_eV": {"reaction": "Ti(solid) + HBr(g) + NH3(g) → Ti(NH)Br* + 1.5 H2(g)", "rev-vdW-DF2": -2.5, "r²SCAN+rVV10": -2.84, "optB88-vdW": -2.77, "RPBE": -1.62, "range": "1.22 eV, 50% of their mean size (0.34 eV without RPBE)", "signs": "agree"}, "in_rev-vdW-DF2": {"bonded": "Ti to 1 N and 4 Ti; Br to 1 Ti; N to 1 Ti", "bonds_to_the_slab_Å": {"Ti1–N(s)": [1.91], "Ti1–Ti(s)": [2.82, 3.0, 3.0, 3.04], "Br2–Ti(s)": [2.88], "N3–Ti(s)": [2.07]}, "own_bonds_Å": {"Ti1–Br2": 2.49, "Ti1–N3": 1.83, "N3–H4": 1.02}, "bader_charge_e": -0.31, "bader_charges_e": {"Ti1": 1.36, "Br2": -0.68, "N3": -1.34, "H4": 0.36}, "work_function_eV": {"clean": 3.17, "with_it": 3.78}, "d_band_centre_of_the_bonded_atoms_when_clean_eV": 0.79, "moment_of_the_cell_μB": 0.3, "largest_move_of_a_slab_atom_Å": 0.23, "wavenumbers_cm-1": "44 69 90 109 158 233 306 406 436 562 731 3431", "poses_and_their_eV_above_it_on_the_structures_mesh": [["Ti to 1 N and 4 Ti; Br to 1 Ti; N to 1 Ti", 0.0], ["Ti to 1 N and 4 Ti; Br to 1 Ti; N to 1 Ti", 0.36]], "structure_Å": "Ti1 0.00 0.00 1.93; Br2 0.46 -2.29 2.81; N3 -0.35 1.78 2.11; H4 -0.50 2.58 2.74; Ti(s) -0.42 2.07 0.07; Ti(s) 2.18 0.36 -0.10; Ti(s) -2.15 -0.52 -0.10; Ti(s) 0.45 -2.25 -0.07; N(s) 0.02 -0.08 0.02"}, "run_times": ["a search for a fragment's poses with the learned potential PET-MAD (100 atoms): 329 s on 16 vCPUs (AMD EPYC).", "relaxations with a learned potential, and not DFT (100 atoms): 23 s on one shared H100.", "rev-vdW-DF2 relaxation of a slab, 3 runs (96 to 100 atoms): 72 to 611 s each on 16 vCPUs (Intel Xeon).", "rev-vdW-DF2 single point on a slab, with a search for lower electronic states, 3 runs (96 to 100 atoms): 50 to 567 s each on 16 vCPUs (AMD EPYC, Intel Xeon).", "r²SCAN+rVV10 single point on a slab, with a search for lower electronic states, 2 runs (96 to 100 atoms): 131 to 408 s each on 16 vCPUs (AMD EPYC).", "optB88-vdW single point on a slab, with a search for lower electronic states, 2 runs (96 to 100 atoms): 105 to 375 s each on 16 vCPUs (AMD EPYC, Intel Xeon).", "RPBE single point on a slab, with a search for lower electronic states, 2 runs (96 to 100 atoms): 47 to 284 s each on 16 vCPUs (AMD EPYC, Intel Xeon).", "rev-vdW-DF2 force constants of an adsorbate by finite differences in the DFT code (100 atoms): 679 s on 16 vCPUs (AMD EPYC)."]}